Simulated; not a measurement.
{"formula": "Ge", "space_group": "Fd-3m", "property": "point defect", "of": {"defect": "Se on Ge's site"}, "method": {"name": "r²SCAN supercell at one k-point, searched from several starting structures in PBEsol, corrected for its size, and set against HSE06's band edges, with the energies of the states that are stable or nearly so from a larger supercell of 128 atoms", "program": "VASP 6.6.1, with our DFT code for the band edges and the permittivity, and pydefect 0.10.1 for the correction", "known_error": "This sort of defect wasn't checked systematically, but donors' levels deeper than 0.1 eV were 0.4 eV from measured ones on average, and anion vacancies' 0.6 eV; formation energies were 0.5 eV off for Schottky and Frenkel pairs, nearly all in halides, and a like calculation of neutral oxygen vacancies was 0.8 eV off; those tests had no larger supercell. This method failed a later check on impurities in Ge, which was that check's only host with a gap under 1 eV. It missed 7 of 21 measured levels, and we allowed at most a fifth. With each missed one put at a band edge, it was off by 24% of the gap on average, and a guess of mid-gap by 23%. That leaves out 9 more, which it hadn't settled or hadn't been run for."}, "notes": ["Charges from +2 to 0 were calculated, in a supercell of 54 atoms whose images lie 12.0 Å apart. There, at one mean-value k-point, away from Γ, VASP relaxed eight defect structures with PBEsol, and then, with r²SCAN, the best at each charge that the defect held. A relaxation stops, often at its first step in the second functional, once it is predicted to gain under 4 meV more in the first or 8 meV in the second, and that gain is counted. One that runs out of steps may have up to 50 meV left. The size correction (after Kumagai and Oba) uses a static permittivity of 17.5. Across a direct gap of only 0.37 eV that permittivity may be too large, and so the correction too small.", "Only the nearest neighbours are listed, so longer bonds may be left out."], "caution": "Some of these results are doubtful; see the notes after them.", "structure": {"origin_choice": 2, "cell": {"a": 5.673}, "sites": [["Ge", "8a", 0.125, 0.125, 0.125]], "relaxed_in": "r²SCAN", "starting_structure": "a measured one from the Crystallography Open Database"}, "values": {"host_band_gap_eV": 0.77, "stable_charges": [2, 1, 0], "further_charges_may_be_stable": true, "transition_levels": [{"charges": "+2/+1", "above_valence_band_eV": 0.12, "below_conduction_band_eV": 0.64}, {"charges": "+1/0", "above_valence_band_eV": 0.5, "below_conduction_band_eV": 0.27}], "formation_energy_with_fermi_level_at_valence_band_top_eV": {"+2": 1.4, "+1": 1.52, "0": 2.02}, "formation_energy_with_fermi_level_in_mid_gap_eV": 1.9, "growth_for_these_energies": {"favours_the_defect": "most", "chemical_potentials_from_elements_at_0_K_eV": {"Se": -0.48, "Ge": 0.0}, "in_equilibrium_with": ["solid GeSe₂ from the Materials Project"]}, "unpaired_electrons": {"+2": 0, "+1": 1, "0": 0}, "capture_of_a_carrier": {"charge_before": 0, "captures": "hole", "zero_phonon_line_eV": 0.5, "relaxation_energy_eV": 0.1, "mean_phonon_energy_meV": 22, "huang_rhys_factor": 4.7, "classical_barrier_to_nonradiative_capture_eV": 0.37, "emission_peak_if_radiative_eV": 0.39, "emission_width_at_300_K_eV": 0.18}}, "measured": ["Measured on Ge (Fd-3m): defect level above the valence band 0.22 eV (single crystal, for Se, Se+ level, double donor, Hall effect).", "Measured on Ge (Fd-3m): defect level above the valence band 0.22 eV (single crystal, for Se, double donor, singly ionised Se+ level, Fermi level spectroscopy).", "Measured on Ge (Fd-3m): defect level below the conduction band 268 meV (for Se, substitutional double donor, neutral state D0 (0/+)).", "Measured on Ge (Fd-3m): defect level below the conduction band 0.28 eV (for Se, 300 K, donor).", "Measured on Ge (Fd-3m): defect level below the conduction band 512.4 meV (for Se, double donor, singly ionised Se+ ground state A1).", "Measured on Ge (Fd-3m): defect level below the conduction band 268.2 meV (for Se, double donor, neutral Se0 ground state A1)."], "ground_state": {"method": "r²SCAN", "program": "our DFT code", "energy_above_hull_meV_per_atom": 0, "magnetic_order": "none"}, "notes_on_the_results": {"notes": ["Aligned by the mean electrostatic potential, HSE06's valence-band top lies 0.12 eV below r²SCAN's, and its conduction-band bottom 0.24 eV above r²SCAN's, whose gap is 0.41 eV with the supercell's settings. Unless it is said below, a deep level stays put while those edges move, so its depth changes by that edge's shift.", "With r²SCAN, VASP also relaxed the states that are stable or nearly so in a larger supercell, of 128 atoms whose images lie 16.0 Å apart, and corrected them likewise. That changed their energies by −0.02 eV at +2, +0.05 eV at +1 and +0.06 eV at 0. The results include those changes, while the structures, the relaxation that follows a capture and any other state's energy are the first cell's. Counting from the valence-band top, the first cell alone gave (+2/+1) at 0.05 eV; (+1/0) at 0.48 eV.", "At a charge of +2, it has 4 Ge at 2.60 Å, where Ge had 4 Ge at 2.46 Å. At a charge of +1, with one unpaired electron and 56% of the atoms' spin on two Ge and one Se, it has 4 Ge at 2.57 to 2.61 Å, where Ge had 4 Ge at 2.46 Å. At a charge of 0, it has 4 Ge at 2.54 to 2.59 Å, where Ge had 4 Ge at 2.46 Å.", "These energies put the crystal 1 meV per atom above its competing phases of other formulas, which is within the functional's error, so it is taken as level with them, which narrows the chemical potentials' range or fixes them.", "At a charge of 0 the defect can capture a hole from the valence-band top, which frees 0.50 eV. The atoms then move, by 2.4 amu^½ Å in mass-weighted distance, and give 0.10 eV to phonons, so the emission peaks at 0.39 eV. By the forces that set off that motion, the phonons' mean energy is 22 meV, and so the Huang–Rhys factor is 4.7. That makes the band 0.11 eV wide at half its height in the cold, and 0.18 eV at 300 K. The two states' parabolas cross 0.37 eV up, which is the classical barrier to capture without light. Any error in HSE06's gap passes into these energies. Stiff modes rule the phonons' mean energy, so the Huang–Rhys factor is a lower bound. In our tests in GaN, this method's emission peaks were 0.15 to 0.9 eV too low.", "No run was made at a negative charge, since the search stops where PBEsol shows no level of the defect's own for more electrons, so such a state isn't ruled out. That near the valence-band top, and at so high a charge, (+2/+1) may not lie in the gap at all, given the error of the correction for the cell's size.", "The remaining notes are on the crystal's structure and ground state.", "In r²SCAN, a gap as narrow as this crystal's is often half the real one, or less."]}, "run_times": {"this_property": ["Our DFT code, r²SCAN single point (2 atoms, 6×6×6 k-mesh): 4 s on 4 vCPUs (Intel Xeon).", "Our DFT code, HSE06 single point with band energies (2 atoms, 7×7×7 k-mesh, bands at 3 k-points): 10 s on 16 vCPUs (AMD EPYC).", "Our DFT code, r²SCAN single point with band energies (2 atoms, 7×7×7 k-mesh, bands at 4 k-points): 5 s on 4 vCPUs (Intel Xeon).", "Our DFT code, r²SCAN DFPT Γ-point phonons, permittivity and Born charges with their ground state (2 atoms, 9×9×9 k-mesh, 9×9×9 k-mesh for the density and further k-points of its own for the field's response): 20 s on 4 vCPUs (Intel Xeon).", "pydefect, finite-size charge corrections, 9 runs: 2 to 3 s each on 4 vCPUs (AMD EPYC), summing to 19 s.", "Its runs, timed or not, include those on the perfect crystal, and any on an element, but not those behind its hull of competing phases."]}}